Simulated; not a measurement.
{"formula": "KAlBr4", "space_group": "Pnna", "property": "lattice thermal conductivity", "of": {"temperature_K": 600}, "method": {"name": "the phonons' Boltzmann equation with three-phonon, four-phonon and isotope scattering, and wave-like tunnelling between branches, on forces from r²SCAN+rVV10", "program": "The DFT code, phono3py 4.13 and FourPhonon 1.3, with our own scripts for the force constants", "known_error": "In our tests near 300 K, some in PBEsol, crystals that were too anharmonic for this method or had imaginary modes came out at 0.3 to 4 times the measured value."}, "notes": ["The crystal is taken as perfectly ordered, and any mixing of its elements on one kind of site, as in a solid solution, would usually lower the conductivity, and greatly if their masses differ widely.", "An element's sites are numbered in the order in which the structure lists them.", "Wavevectors q are in the reciprocal axes of the conventional cell.", "The remaining notes are on the crystal's structure and ground state.", "The gap of a halide in r²SCAN+rVV10 is typically 25 to 35% too narrow, by our tests."], "caution": "Some of these results are doubtful; see the notes after them.", "values": {"conductivity_W_per_m_K": null}, "structure": {"cell": {"a": 7.622, "b": 10.12, "c": 10.104}, "sites": [["K", "4d", 0.1751, 0.25, 0.25], ["Al", "4c", 0.25, 0, 0.681], ["Br", "8e", 0.0112, 0.0458, 0.8156], ["Br", "8e", 0.1674, 0.6782, 0.9476]], "relaxed_in": "r²SCAN+rVV10", "starting_structure": "a guess, made by putting other elements into another crystal's structure, and relaxing or resizing it with learned potentials"}, "ground_state": {"method": "r²SCAN+rVV10", "program": "dft", "energy_above_hull_meV_per_atom": 0, "magnetic_order": "none"}, "notes_on_the_results": {"notes": ["The conductivity isn't settled, since in displacements as large as thermal motion's at 600 K the cubic forces are 30.3% of the harmonic ones, and we trust force constants of the lattice at rest only up to 30%. The fitted force constants give no imaginary phonon.", "Its phonons' widths are on average 16.4% of their frequencies, counting none as over 100%, where we trust this perturbation theory only up to 8%. Without four-phonon scattering, whose calculated rates are unsure once they are so high, the mean width would be 8.7%. The solution itself came to 0.26 W/(m K), as a mean over directions. That and the figures below may be far off, and count as no values. In our tests, crystals that were too anharmonic mostly came out at 0.4 to 0.9 times their measured conductivities, but CuI at 4 times. The force constants were fitted to the forces in 58 randomly displaced supercells, with Born charges found by perturbation theory with r²SCAN.", "By direction, the solution came to 0.28 W/(m K) along a, 0.27 along b and 0.22 along c.", "The heat capacity is 1.25 MJ/(m³ K). In displacements as large as classical thermal motion's, the cubic forces are 30% of the harmonic ones. The strongest bonds set that figure, which says little of a loosely held atom. Over all the modes, most of which carry little heat, the phonons' widths are on average 16.4% of their frequencies, and would be 8.7% without four-phonon scattering. Four-phonon collisions make 35% of the scattering of those that carry the heat.", "Half of the heat is carried by phonons below 22 cm⁻¹, and nine tenths below 116, in a spectrum that reaches 430 and whose widest gap runs from 209 to 370. Half is carried by free paths of over 2.5 nm, in modes that hold 0.94% of the heat capacity. Half is carried by phonons that are faster than 1.2 km/s, and half by those that live longer than 1.6 ps. These medians follow whichever modes still carry the heat, so more scattering can raise them.", "By frequency, in steps of 50 cm⁻¹ from zero, the shares of the heat are 79, 8, 4, 0, 0, 0, 0 and 4%, with 5% above 400. By branch, counted from the lowest at each wavevector, the first 6 carry 19, 21, 16, 10, 3 and 1%, and the other 66 together 30%.", "These are the 8 modes with the largest shares of the heat on this mesh of 175 wavevectors, each with its number of equivalent wavevectors, its frequency, speed and lifetime, and their joint share: branch 3 at q = (1/7, 0, 0), ×2, 18 cm⁻¹, 2.7 km/s, 5.7 ps, 5.0%; branch 3 at q = (0, 1/5, 0), ×2, 16 cm⁻¹, 2.3 km/s, 5.7 ps, 3.8%; branch 2 at q = (1/7, 1/5, 0), ×4, 12 cm⁻¹, 1.3 km/s, 7.8 ps, 3.0%; branch 4 at q = (1/7, 0, 1/5), ×4, 23 cm⁻¹, 2.3 km/s, 2.6 ps, 2.8%; branch 1 at q = (1/7, 1/5, 1/5), ×8, 14 cm⁻¹, 1.2 km/s, 4.3 ps, 2.5%; branch 4 at q = (0, 0, 1/5), ×2, 18 cm⁻¹, 2.6 km/s, 2.7 ps, 2.4%; branch 2 at q = (0, 1/5, 1/5), ×4, 15 cm⁻¹, 1.6 km/s, 4.0 ps, 2.1%; branch 2 at q = (1/7, 0, 1/5), ×4, 15 cm⁻¹, 1.6 km/s, 4.0 ps, 2.1%. The modes nearest Γ also stand for the longer waves that the mesh misses, so their shares, and those of the lowest frequencies, depend on the mesh. The four-phonon rates are sampled at random, so the lifetime and share of a mode that is scattered mostly that way can be far off.", "It would be 37% higher without four-phonon scattering, the same with one isotope of each element, and the same by relaxation times. Tunnelling between modes gives 65% of it, or 0.17 W/(m K), which is left out of the shares of the heat above. Our own correction for the longest sound waves, which phono3py's mesh samples poorly, gives 6% of the conductivity. In grains of 100 nm, whose walls scatter every phonon, it is 0.25 W/(m K), or 96% as much. That includes 0.17 W/(m K) of tunnelling, which was calculated again with the walls' scattering added to the modes' widths. Of the heat in those grains, tunnelling aside, half is carried below 23 cm⁻¹ and nine tenths below 119, and the lowest three branches carry 54%. With tunnelling, the conductivity within such a grain is 0.27 W/(m K) along a, 0.26 along b and 0.21 along c. Tunnelling isn't calculated again for the mean values without four-phonon scattering and with one isotope of each element, but is held at 0.17 W/(m K).", "By the fitted force constants, the lowest optical mode at Γ is 17 cm⁻¹, moving the atoms mostly along b, with 83% of its kinetic energy on Br (43% on Br2 and 41% on Br1) and 10% on K; and the lowest mode of the waves that double the cell, at q = (0, 0, 1/2), is 13 cm⁻¹, moving the atoms mostly along b, with 85% of its kinetic energy on Br (47% on Br2 and 37% on Br1). Under 40 cm⁻¹ the fit can be off by tens of cm⁻¹, and can hide a weak instability. A mode can be low because its atoms are heavy, so these shares needn't show which atom is held most loosely.", "At 600 K its phonons are strongly damped. Heat then also shifts their frequencies, which is left out, and can change the value by a third or more.", "A separate calculation of its harmonic spectrum, by frozen waves, found no imaginary mode at its own wavevectors."]}, "run_times": {"this_property": ["Drawing of randomly displaced supercells: 2 s on 4 vCPUs (AMD EPYC).", "r²SCAN+rVV10 single point, 62 runs: from 7 s (72 atoms, 1 k-point) to 49 s (120 atoms, 2 k-points) on 16 vCPUs, summing to 22 min.", "r²SCAN DFPT permittivity and Born charges with their ground state (24 atoms, 3×3×3 k-mesh, further k-points of its own for the field's response): 20 s on 16 vCPUs (Intel Xeon).", "phono3py and FourPhonon, phonon Boltzmann transport with three-phonon scattering and randomly sampled four-phonon processes, after a fit of force constants to given forces (24 atoms, 175 three-phonon q-points): 3.1 min on 16 vCPUs (Intel Xeon).", "Together these used 6.8 vCPU-hours."]}}